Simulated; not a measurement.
{"formula": "Cr2PdC", "space_group": "R3m", "property": "magnetocrystalline anisotropy and orbital moments", "method": {"name": "r²SCAN with spin–orbit coupling, in the projected form, by second variation, summed by tetrahedra", "program": "dft", "known_error": "On 20 ferromagnetic metals in our tests, given their measured structures and orders, it had the measured easy direction for 16 and the anisotropy constant within a factor of two for 10, but another order can reverse its sign. r²SCAN has no unique form for spins that can tilt. On 60 random magnets with small cells, in the DFT code but with smearing, older PAW data and coarser k-meshes, the spin–orbit part in its multicollinear form, which we trust less, differed from the projected form's by a median of 21%, and had the other sign for 6. In the projected form, second variation came within 10% of self-consistent runs for 56 of the 58 of those that had both."}, "notes": ["The anisotropy is for 0 K, and includes the dipolar energy. We haven't tested the orbital moments against measurements.", "The remaining notes are on the crystal's structure and ground state.", "r²SCAN puts the magnetic metals Cr, Fe and Co too low in energy beside many of their compounds, so one that has been made can seem unstable, most of all where that element is among its competing phases.", "r²SCAN can give a metal moments that are too large, or that the real one lacks, and can choose the wrong order."], "structure": {"cell": {"a": 2.952, "c": 19.051}, "sites": [["Cr", "3a", 0, 0, 0], ["Cr", "3a", 0, 0, 0.2227], ["Pd", "3a", 0, 0, 0.4436], ["C", "3a", 0, 0, 0.6114]], "relaxed_in": "r²SCAN", "starting_structure": "a calculated one from the Alexandria database"}, "values": {"anisotropy_constant_MJ_per_m3": -0.66, "anisotropy_energy_meV_per_magnetic_atom": -0.098, "easy_plane_at_right_angles_to": "c", "direction_is_clear_of_the_k_point_error": true, "orbital_moments_μB": {"spins along c": {"Cr1": -0.01, "Cr2": -0.012, "Pd": 0.001}, "spins along a": {"Cr1": -0.004, "Cr2": -0.007, "Pd": 0.006}}}, "ground_state": {"method": "r²SCAN", "program": "dft", "energy_above_hull_meV_per_atom": 86, "magnetic_order": "ferrimagnetic"}, "notes_on_the_results": {"notes": ["In the calculated order, spins are opposed in all of the Cr1–Cr2 pairs at 2.71 Å and in none of the Cr1–Cr1 pairs at 2.95 Å. An element's sites are numbered as they come in the structure. The real crystal's pattern can be another.", "Spin–orbit coupling is added to the collinear state by second variation. In r²SCAN the spin moments within atomic spheres are Cr1 −2.05, Cr2 2.19, Pd −0.05 μB.", "The spins lie in the plane at right angles to c. Along c they cost 0.098 meV per magnetic atom more, so K = −0.66 MJ/m³, to within about 0.10 from the k-points and how they are summed.", "In meV per magnetic atom, the energy along a less that along c is made of +0.039 from spin–orbit coupling in second variation with smearing, −0.030 from removing the smearing and −0.107 from the dipolar fields between the atoms (without a sample's shape). Half the change in each element's spin–orbit energy is Cr −0.055, Pd +0.092, C +0.000. That splits what two elements cause together equally between them, and would add up to the first part if second order were exact. The shares leave out what removing the smearing adds, so they are at best a rough guide to which element causes the anisotropy.", "Orbital moments are means over a site's atoms, projected on orthogonalised (Löwdin) atomic orbitals, in second variation, and positive where parallel to the atom's spin.", "The dipolar part is summed over the spin density of the run without spin–orbit coupling. It leaves out each atom's field on itself, taking an atom to be all the points that lie nearest to it. With touching spheres as the atoms, it would be −0.106 meV per magnetic atom, in place of −0.107.", "In its projected form, r²SCAN sees the spin density only along the direction that is being tested, so a tilt of the spins away from that direction has no exchange field.", "The finest k-mesh has 21,600 points. The directions' energies are summed on it by tetrahedra, which have no smearing but converge more slowly with the k-mesh. The density, the spin and orbital moments and the elements' shares have a Gaussian smearing of 0.1 eV. The PAW data and the cutoff, of 528 eV, are the defaults of the DFT code."]}, "run_times": {"this_property": ["r²SCAN single point (4 atoms, 800 k-points, spin-polarised): 12 s on 4 vCPUs (Intel Xeon).", "NumPy and SciPy, dipolar sum over the spin density: 1 s on 4 vCPUs (Intel Xeon).", "r²SCAN single point with force-theorem magnetic anisotropy, continued from the converged state, 2 runs (4 atoms, 800 k-points, spin-polarised): 80 s (6,400-point k-mesh for the non-self-consistent bands) and 3.0 min (21,600-point k-mesh for the non-self-consistent bands) on 4 vCPUs (Intel Xeon).", "Together these used 18 vCPU-minutes."]}}